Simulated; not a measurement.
{"formula": "HI3O8", "space_group": "P2_1/c", "property": "effective masses", "method": {"name": "r²SCAN+rVV10 without spin–orbit coupling or phonons, as the bare bands' conductivity masses, averaged over each edge's carriers at 300 K", "program": "The DFT code and BoltzTraP2 26.3.1", "known_error": "In our tests against HSE06 with spin–orbit coupling, r²SCAN's mean masses were 8% off for the electrons of 12 semiconductors and 13% off for the holes of nine, which were mostly too light."}, "notes": ["A carrier's mass is the harmonic mean over directions.", "The distance to the next band is the least at one k-point, among the states within 0.1 eV of the edge.", "Spin–orbit coupling on its heavy atoms can change the masses markedly.", "Coordinates of k are in the reciprocal axes of the conventional cell.", "The remaining notes are on the crystal's structure and ground state.", "The gap in r²SCAN+rVV10 is typically 20 to 30% too narrow, by our tests."], "structure": {"cell": {"a": 7.508, "b": 7.574, "c": 13.482, "beta": 123.33}, "sites": [["H", "4e", 0.2206, 0.0474, 0.1331], ["I", "4e", 0.1446, 0.7223, 0.9064], ["I", "4e", 0.2378, 0.2302, 0.8983], ["I", "4e", 0.4389, 0.0519, 0.6902], ["O", "4e", 0.0402, 0.5689, 0.4139], ["O", "4e", 0.0567, 0.7465, 0.7394], ["O", "4e", 0.166, 0.1742, 0.4949], ["O", "4e", 0.2488, 0.1155, 0.7267], ["O", "4e", 0.3078, 0.0592, 0.365], ["O", "4e", 0.3202, 0.6591, 0.1231], ["O", "4e", 0.3724, 0.0476, 0.1564], ["O", "4e", 0.4031, 0.6968, 0.4458]], "relaxed_in": "r²SCAN+rVV10", "starting_structure": "a measured one from the Crystallography Open Database"}, "values": {"electron_mass_mₑ": 0.64, "electron_masses_by_direction_mₑ": {"at 19° from the normal to the ab plane": 0.34, "along b": 1.0, "at 19° from a": 1.3}, "electron_density_of_states_mass_mₑ": 0.74, "effective_density_of_conduction_states_at_300_K_per_cm3": 1.6e+19, "conduction_bottom_at": "Γ", "distance_to_the_next_conduction_band_eV": 0.64, "hole_mass_mₑ": 2.7, "hole_masses_by_direction_mₑ": {"along b": 1.9, "at 16° from a": 2.3, "at 16° from the normal to the ab plane": 6.0}, "hole_density_of_states_mass_mₑ": 3.7, "effective_density_of_valence_states_at_300_K_per_cm3": 1.8e+20, "valence_top_at": "near k = (0.04, 0, 0.16)", "distance_to_the_next_valence_band_eV": 0.0}, "ground_state": {"method": "r²SCAN+rVV10", "program": "dft", "energy_above_hull_meV_per_atom": 0, "magnetic_order": "none"}, "run_times": {"this_property": ["r²SCAN+rVV10 single point with band energies, 7 runs (48 atoms, 18 k-points): from 10 s (bands at 1 k-point) to 1.8 min (bands at 320 k-points) on 16 vCPUs (AMD EPYC), summing to 6.5 min.", "BoltzTraP2, band interpolation and Boltzmann transport (48 atoms, 9 bands, 528 irreducible k-points): 15 s on 4 vCPUs (AMD EPYC).", "Together these used 1.7 vCPU-hours."]}}